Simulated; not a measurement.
{"title": "Selective deposition: the packing of a layer of hexyne [3-hexyne] on a disordered RuO₂ layer on Ru(0001), with 3.8 OH per nm² (a model of ruthenium's native oxide)", "series": [{"series": "Selective deposition: a layer of hexyne [3-hexyne] on each surface", "what_changes": "the surface"}, {"series": "Selective deposition: a layer of each inhibitor on a disordered RuO₂ layer on Ru(0001), with 3.8 OH per nm² (a model of ruthenium's native oxide)", "what_changes": "the inhibitor"}], "layer": "a layer of C₆H₁₀ from hexyne, held by C–O bonds", "equation": "hexyne → C₆H₁₀*", "notation": "A star marks what is bound to the surface.", "method": {"slab": "The slab has 3 atomic layers of the metal, of which the lowest is held at the bulk's places, under 16 formula units of RuO₂ that a learned potential cooled from 1400 K. r²SCAN+rVV10 chose the places of three split water molecules, and then relaxed shaken forms and the potential's annealed ones, until 60 further shakes gained under 0.02 eV. For this record DFT relaxed all but the 25 held atoms of the slab's 132 (Ru₉₁H₆O₃₅), in a periodic cell of 13.49 by 13.49 Å at 120° (1.57 nm²) that is 27.5 Å high.", "dft": "Plane-wave PAW DFT, with a cutoff of 540 eV (around which the plane waves fade out), the single k-point (0.25, 0.25), Gaussian smearing of 0.2 eV and a dipole correction. Each gas is one molecule in a box, at the same cutoff. Structures were converged on r²SCAN+rVV10's own forces, nearly always to 0.04 eV/Å, and to 0.1 unless a doubt says otherwise, by our optimiser, in which a learned potential only chooses the next point. Each energy is then a single point with a search for lower electronic states, magnetic ones included. The values in optB88-vdW, rev-vdW-DF2 and RPBE are such single points on r²SCAN+rVV10's structures, and not those methods' own minima or saddles. RPBE has no dispersion term, so can put a state that dispersion binds, as it does a large adsorbed molecule, far too high.", "form": "Its form is the product of a first reaction on the clean face: a reaction in which its C bonds to the face's O. Our rule on r²SCAN+rVV10's rates picked it as the likeliest to last, of the forms that were calculated.", "search": "Molecules were added one at a time, from 189 starts in all, which the potential PET-MAD (PET-MAD-S 1.6, learned from r²SCAN without spin), with D3(BJ) added, relaxed and ranked. In that search each took the lowest site that was left, and the earlier ones kept theirs, though DFT may have preferred other sites at each coverage. The best were also annealed from 450 K with a second learned potential. At each listed coverage DFT took a few steps from the best few of each search, and relaxed the lowest. A lower packing may exist."}, "known_errors": ["This method's transition states missed our check against measurements: r²SCAN+rVV10 put 18 of 19, mostly of small molecules on silicon and metals, lower against the gas than experiments do, and was off by 0.38 eV on average (76% of their mean size, or 3.7 decades in a rate at 250 °C), and rev-vdW-DF2 by 0.30 eV (59%). A second check judged r²SCAN+rVV10's mean errors by pass marks that we fixed beforehand. Its measurements are mostly of small molecules, and its desorptions mostly of weakly bound ones, near 200 K. The 55 free-energy barriers to desorption from metals were 22% off, mostly too high, which passes, but is no better than guessing one value for all (rev-vdW-DF2 was 30% off, mostly too low, and misses). Without Au and Ag r²SCAN+rVV10's error is 32%, which would miss. The 31 on bare oxides and graphite were 18% off, which passes (rev-vdW-DF2 was 29% off, and misses). The 20 prefactors of desorption were 1.5 decades off, mostly too high, which only just passes, but is no better than guessing one value for all. The 16 free-energy barriers to a first reaction on metals were 26% off, mostly too low, which misses (rev-vdW-DF2 was 26% off, mostly too low, and misses). The 14 free-energy barriers to a layer's decomposition on metals were 51% off, mostly too high, which misses, and is no better than guessing one value for all (rev-vdW-DF2 was 50% off, and misses). The worst was four times too high, in a perfect layer that left its fragments no free site, and 3 more layers gave no value. The 10 chances that a precursor reacts at a collision were 4.2 decades off, too high in 8, which misses, and is no better than guessing one value for all (rev-vdW-DF2 was 4.0 decades off, too high in 8, and misses). About half of those references are our estimates from the dose that saturates a face, whereas the calculation is for its best site. The 12 chances that H₂ or CH₄ reacts at a collision with a metal were 1.6 decades off, too high in 12, which passes (rev-vdW-DF2 was 1.0 decades off, too high in 10, and passes). The 43 full layers' densities were 27% off, which misses. On metals the outcome was right for 42 of 43 molecules that react on heating, and 18 of 27 that leave whole, which misses. Another 5 of its slowest cases hadn't ended. No rate was checked for a precursor of Mo, Ru or Hf, on a native oxide, or for any precursor on a layer.", "Of 30 random early layers that were searched again, twice as hard and from another seed, 28 (nine on conductors) were compared in r²SCAN+rVV10, as the other two had since been given another form. The full layer's count changed in 10 (36%), by one molecule in seven and by two in three, so its density is rough. At the same coverage the mean energy of adding moved by 0.05 eV on average (4% of its mean size), either way. The first molecule's moved by over 0.1 eV in five, and by 0.69 eV (32%) at most.", "This is one patch of 1.6 nm², whose sites differ from each other and from other patches', and it has many forms of much the same energy. Its thickness and oxygen content were set, and not calculated. In r²SCAN+rVV10 some of its Ru have weak moments, which weren't checked against a measurement.", "Every molecule takes one form, that of the first on the clean face, and counts only if it lies about as close to the face as that. Later reactions, such as further bonds to the face or cross-links, are left out, as are the barriers to adding each molecule. The cell holds a whole number of molecules, so the density comes in steps of 0.63 per nm². A real layer has disorder and gaps that so small a cell can't show.", "Energies are electronic ones, extrapolated to no smearing, with no zero-point, thermal or entropy terms and no spin–orbit coupling. They hold for this slab and coverage, and the slab's size wasn't varied for this case.", "These are calculated steps on ideal slabs, and no forecast of whether or where a film grows, even where the methods agree. A rule that we built on such steps called 22 of 50 published cases of selective deposition rightly (44%), where always saying “no selectivity” gets 25."], "doubts": ["Some of these results are doubtful; see the notes after them."], "coverages": {"about": "An energy of adding is the equation's, for each molecule that was added since the row before, and is negative where that is favourable. Heights are those of each molecule's top atom above the clean face's four highest heavy atoms. The hidden share and the widest opening (a circle's diameter) are of the molecules' van der Waals spheres, seen from straight above. The spacing is the mean distance to the nearest molecule's foot. Charges are Bader's, for each molecule's largest fragment. All but the energies are r²SCAN+rVV10's.", "in_order": [{"molecules": 0, "per_nm2": 0.0, "protons_on_the_face": {"O–H": 6}, "dipole_e_Å": -0.24, "cell's_moment_muB": 3.8, "work_function_eV": 5.54}, {"molecules": 1, "per_nm2": 0.6, "is": "the full layer", "energy_of_adding_eV": {"r²SCAN+rVV10": -3.35, "rev-vdW-DF2": -3.1, "optB88-vdW": -3.19, "RPBE": -1.93}, "bonds_to_the_face": {"C–O": {"for_each_molecule": 2.0, "mean_Å": 1.35}}, "heights_Å": [3.5], "spacing_Å": 13.5, "hidden_share": 0.23, "widest_opening_Å": 8.9, "charge_e": 1.42, "protons_on_the_face": {"O–H": 6}, "dipole_e_Å": 0.56, "cell's_moment_muB": 2.0, "work_function_eV": 4.62}, {"molecules": 2, "per_nm2": 1.3, "is": "one more than the full layer", "bonds_to_the_face": {"C–O": {"for_each_molecule": 2.0, "mean_Å": 1.35}}, "heights_Å": [3.2, 3.9], "spacing_Å": 5.8, "hidden_share": 0.45, "widest_opening_Å": 6.9, "charge_e": 1.39, "protons_on_the_face": {"O–H": 6}, "dipole_e_Å": 0.93, "cell's_moment_muB": 3.0, "work_function_eV": 4.19}]}, "full_layer": {"criterion": "By our own criterion the layer is full once further molecules would each gain over 0.5 eV less than the first, on average. That is the least limit that we use.", "molecules": 1, "per_nm2": 0.6, "count_by_each_method_among_the_listed_coverages": {"r²SCAN+rVV10": 1, "rev-vdW-DF2": 1, "optB88-vdW": 1, "RPBE": 1}}, "values": [{"quantity": "the energy of adding the first molecule", "eV": {"r²SCAN+rVV10": -3.35, "rev-vdW-DF2": -3.1, "optB88-vdW": -3.19, "RPBE": -1.93}, "agreement": "The slab's 3 methods with dispersion agree on the sign, and span 0.25 eV, or 7% of r²SCAN+rVV10's value. RPBE, without dispersion, has the same sign as r²SCAN+rVV10."}], "notes": ["In optB88-vdW the atoms' moments differ much from r²SCAN+rVV10's in the clean slab, the cell with 1 molecule, the cell with 2 molecules and the layer with a hole.", "In rev-vdW-DF2 the atoms' moments differ much from r²SCAN+rVV10's in the clean slab, the cell with 1 molecule, the cell with 2 molecules and the layer with a hole.", "In RPBE the atoms' moments differ much from r²SCAN+rVV10's in the clean slab, the cell with 1 molecule, the cell with 2 molecules and the layer with a hole."], "structure": {"about": "The full layer as r²SCAN+rVV10 relaxed it, in Å, without the hydrogens on carbon. The vacuum lies along +z.", "cell_in_the_plane": [[13.49, 0.0], [-6.74, 11.68]], "molecules": ["C 7.27 3.33 17.36; C 6.32 4.54 17.38; C 6.42 5.33 16.12; C 7.17 6.46 15.93; C 8.06 7.19 16.88; C 7.77 8.69 16.93"], "atoms_of_the_face_that_they_are_bonded_to": "O 7.18 6.96 14.66; O 5.75 4.86 15.07"}, "notes_on_the_results": {"doubts": ["The layer that we call full hides 23% of the face, not counting the face's own groups, and has an opening 8.9 Å wide. One more molecule can be added, and only our criterion on its energy stops the layer there."]}, "run_times": ["search for a layer's packing with the learned potential PET-MAD and D3(BJ), 3 runs (148 to 180 atoms): 329 to 486 s each on 32 vCPUs (AMD EPYC).", "r²SCAN+rVV10 relaxation, with the learned potential PET-MAD choosing the steps (132 atoms): 682 s on 16 vCPUs (AMD EPYC).", "r²SCAN+rVV10 single point, with a search for lower electronic states, 4 runs (132 to 164 atoms): 877 to 4,740 s each on 16 vCPUs (AMD EPYC, Intel Xeon).", "anneals by molecular dynamics, and relaxations with a learned potential, and not DFT, 2 runs (148 to 164 atoms): 41 to 109 s each on one shared H100.", "r²SCAN+rVV10 start of a relaxation, with the learned potential PET-MAD choosing the steps, 9 runs (148 to 164 atoms): 2,055 to 12,153 s each on 16 vCPUs (AMD EPYC, Intel Xeon).", "a run of the DFT code that needed more memory, 2 runs (132 to 164 atoms): 3,503 to 4,383 s each on 16 vCPUs (Intel Xeon).", "r²SCAN+rVV10 start of a relaxation, with the learned potential PET-MAD choosing the steps (164 atoms): 1,155 s on 32 vCPUs (AMD EPYC).", "r²SCAN+rVV10 relaxation, with the learned potential PET-MAD choosing the steps (132 atoms): 1,934 s on 32 vCPUs (Intel Xeon).", "r²SCAN+rVV10 relaxation of a molecule in the DFT code, with the learned potential PET-MAD choosing the steps (16 atoms): 64 s on 8 vCPUs (AMD EPYC).", "r²SCAN+rVV10 single point of a molecule in the DFT code, with a search for lower electronic states (16 atoms): 82 s on 8 vCPUs (AMD EPYC).", "rev-vdW-DF2 single point, with a search for lower electronic states, 4 runs (132 to 164 atoms): 506 to 1,830 s each on 16 vCPUs (AMD EPYC, Intel Xeon).", "optB88-vdW single point, with a search for lower electronic states, 4 runs (132 to 164 atoms): 719 to 2,059 s each on 16 vCPUs (Intel Xeon).", "RPBE single point, with a search for lower electronic states, 4 runs (132 to 164 atoms): 515 to 1,914 s each on 16 vCPUs (AMD EPYC, Intel Xeon).", "rev-vdW-DF2 single point of a molecule in the DFT code, with a search for lower electronic states (16 atoms): 60 s on 8 vCPUs (AMD EPYC).", "optB88-vdW single point of a molecule in the DFT code, with a search for lower electronic states (16 atoms): 50 s on 8 vCPUs (AMD EPYC).", "RPBE single point of a molecule in the DFT code, with a search for lower electronic states (16 atoms): 29 s on 8 vCPUs (Intel Xeon)."]}